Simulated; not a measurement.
{"formula": "PbF2", "space_group": "Fm-3m", "property": "the elastic constants, and the bulk, shear and Young's moduli, in a hybrid", "method": {"name": "small strains in a hybrid, starting from the crystal as relaxed in B3LYP", "program": "dft", "run_in": "B3LYP", "as_run": ["The DFT code strained the relaxed crystal in B3LYP. Its stresses are corrected for a coarse k-mesh by runs of r²SCAN."], "in_general": "The crystal is strained slightly along each independent direction, in the hybrid that relaxed it and its own magnetic order. Each cell's atoms are relaxed on a coarse k-mesh, and r²SCAN's change of stress on a fine one corrects for that, except in a magnetic or correlated insulator, or where a strain nearly closes r²SCAN's gap. The moduli are Hill's means at 0 K. The DFT code relaxes the crystal and each strained cell's atoms, and gives the stresses. Our own scripts combine them and fit the constants."}, "notes": ["The DFT code strained the relaxed crystal in B3LYP. Its stresses are corrected for a coarse k-mesh by runs of r²SCAN."], "structure": {"cell": {"a": 6.003}, "sites": [["Pb", "4a", 0, 0, 0], ["F", "8c", 0.25, 0.25, 0.25]], "relaxed_in": "B3LYP", "starting_structure": "a measured one from the Crystallography Open Database"}, "values": {"bulk_modulus_in_GPa": 68, "shear_modulus_in_GPa": 24, "Young's_modulus_in_GPa": 65}, "notes_on_the_results": {"notes": ["Elastic constants in GPa (atoms relaxed under strains of about 1%): C₁₁ = 106, C₁₂ = 49.3, C₄₄ = 22.0.", "A polycrystal, by Hill's mean: bulk modulus 68.3 GPa, shear modulus 24.3 GPa, Young's modulus 65.3 GPa, Poisson's ratio 0.34.", "Held at the hybrid's lattice and not its own, and with its atoms relaxed, r²SCAN gives a bulk modulus of 63.2 GPa and a shear modulus of 23.7 GPa."]}, "run_times": {"this_calculation": ["r²SCAN relaxation in a fixed cell for the elastic constants, 3 runs (3 atoms, 7×7×7 k-mesh): from 2 s (1 step) to 7 s (3 steps) on 4 vCPUs (AMD EPYC), summing to 13 s.", "B3LYP relaxation in a fixed cell for the elastic constants, 2 runs (3 atoms, 4×4×4 k-mesh, 1 step): 3 s each on 16 vCPUs (AMD EPYC).", "r²SCAN single point for the elastic constants, 4 runs (3 atoms): from 1 s (4×4×4 k-mesh) to 2 s (7×7×7 k-mesh) on 4 vCPUs (AMD EPYC), summing to 6 s.", "Together these used 2.9 vCPU-minutes."]}}